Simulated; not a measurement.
{"material": "GaN with Cr on 25% of the cation sites, stress-free", "wanted": "its permittivity, stiffness and piezoelectric constants", "series": ["GaN with 12 X on cation sites, in a cell of 48 formula units, stress-free: the element X changes", "GaN with n Cr on cation sites, in a cell of 48 formula units, stress-free: the number n changes"], "method": "Plane-wave PAW DFT in our DFT code, at 0 K, in a neutral periodic cell of 48 formula units, Ga36Cr12N48, with a smooth cutoff centred at 570 eV (510 in HSE06). Structures were searched with the learned potential PET-MAD, and relaxed on the forces of r²SCAN+rVV10. The cations are in one fixed quasi-random arrangement. The cell's a and c are relaxed, and it keeps its hexagonal shape. The moments of Cr start high and parallel, and there is no Hubbard U. Values in r²SCAN, PBEsol, LDA and HSE06 are each relaxed again in that functional, on its own lattice. Gaps are between the last filled and the first empty level on four k-points that include Γ, after a search for lower electronic states. Optical permittivities and Born charges are by perturbation theory, on k-points that our DFT code refines. The ions' harmonic response, the stiffness and the Berry phases are by finite differences on a shifted 2×2×2 k-mesh, and in HSE06 on those four points.", "definitions": "Permittivities are relative and at fixed strain, stiffnesses are at fixed field, and piezoelectric constants are the proper ones. All are those of one domain, with no part from moving walls, hopping defects or a change of phase. Axis 3 is c, from a cation to the anion that it bonds along c, and the tensors are averaged about it. d33f = e33/C33 and e31f = e31 − e33·C13/C33 are a clamped film's, kt² = e33²/(e33² + ε₀·ε33·C33), and the sound speed is the longitudinal one at open circuit. The effective polar frequency is that at which one vibration with all the Born charges' strength would give the ions' part of the permittivity. The shifts are means along axis 3, for a field or a strain along it, and linearity is tested only there. Coordinations are Hoppe's effective ones.", "known_errors": ["Mean errors of r²SCAN+rVV10 against measurements at room temperature, with marks that were set beforehand: undoped wurtzites' stiffness, 5% on 15 values (mark 10%); undoped wurtzites' piezoelectric constants, 17% on 6 values (mark 20%); undoped wurtzites' static permittivity, 8% on 5 values (mark 15%); d33 in wurtzite alloys other than AlScN, 57% on 4 values (mark 30%), which misses; their gain in d33, 37% on 6 changes with doping (mark 50%); wurtzites' optical permittivity, 12% on 11 values (mark 10%) and 37% on 5 changes with doping (mark 50%), which misses.", "For GaN alone, the sizes were off by these amounts: static permittivity +0 to +1% (2 values); stiffness −2 to +5% (5 values); optical permittivity +1% (1 value).", "Most alloys' measured values are films' or resonators', and laboratories differ by up to about half, so that error may not all be the method's. Strained films, GaN's piezoelectric constants and hosts other than AlN, GaN and ZnO weren't checked against measurements.", "Against denser k-meshes, in three alloys, the semilocal permittivities, stiffnesses and e33 moved by 0.2% at most, and the shears' e by under 2%.", "In 8 polar cells VASP, along our DFT code's patterns of shifts, differed on average by 12.6% in the ions' part of ε33, 1.2% in e33 and 0.3% in C33.", "In 12 nitride alloys, the standard deviation between two or three quasi-random arrangements was 0 to 8% in e33, 1 to 12% in d33f and 0 to 5% in ε33."], "doubts": ["Some of these results are doubtful; see the notes after them."], "phases": {"wurtzite": {"static_permittivity_33": {"HSE06": 12.13}, "static_permittivity_11": {"HSE06": 16.88}, "optical_permittivity_33": {"HSE06": 6.51}, "optical_permittivity_11": {"HSE06": 7.59}, "e33_C_per_m2": {"HSE06": 1.16}, "e31_C_per_m2": {"HSE06": -0.4}, "e15_C_per_m2": {"HSE06": -0.01}, "d33_pm_per_V": {"HSE06": 5.7}, "d31_pm_per_V": {"HSE06": -2.3}, "d15_pm_per_V": {"HSE06": -0.1}, "d33f_pm_per_V": {"HSE06": 3.85}, "e31f_C_per_m2": {"HSE06": -0.86}, "thickness_coupling_kt2_percent": {"HSE06": 4.0}, "C33_GPa": {"HSE06": 301}, "C11_GPa": {"HSE06": 271}, "C12_GPa": {"HSE06": 195}, "C13_GPa": {"HSE06": 120}, "C44_GPa": {"HSE06": 79}, "sound_speed_along_c_km_per_s": {"HSE06": 7.38}, "gap_eV": {"r²SCAN+rVV10": 0.0, "r²SCAN": 0.0, "PBEsol": 0.0, "LDA": 0.0, "HSE06": 1.07}, "lattice_constants_A": {"r²SCAN+rVV10": [3.192, 5.157], "r²SCAN": [3.199, 5.167], "PBEsol": [3.185, 5.171], "LDA": [3.152, 5.122], "HSE06": [3.214, 5.12]}, "no_value": {"r²SCAN+rVV10": "Its gap is under 0.3 eV, so no response was calculated.", "r²SCAN": "Its gap is under 0.3 eV, so no response was calculated.", "PBEsol": "Its gap is under 0.3 eV, so no response was calculated.", "LDA": "Its gap is under 0.3 eV, so no response was calculated."}, "what_explains_them_in_r²SCAN+rVV10": {"c_over_a": 1.616, "mean_u": 0.3785, "least_and_most_buckling_of_a_column_A": [0.6, 0.65], "volume_per_cation_site_A3": 22.75, "density_g_per_cm3": 5.789, "by_element": {"Ga": {"coordination": 4.0, "bond_A": 1.945, "bader_charge_e": 1.66}, "Cr": {"coordination": 4.0, "bond_A": 1.954, "bader_charge_e": 1.56}, "N": {"coordination": 4.0, "bond_A": 1.947, "bader_charge_e": -1.63}}, "largest_shear_stress_that_the_held_shape_leaves_GPa": 1.1, "moment_muB": 36.0}}}, "changes": {"from": "GaN, stress-free", "the wurtzite phase's static permittivity along c": {"HSE06": 1.85, "methods_agree_on_the_sign": "only one method"}, "the wurtzite phase's e33, in C/m²": {"HSE06": 0.39, "methods_agree_on_the_sign": "only one method"}, "the wurtzite phase's d33 with its plane clamped, in pm/V": {"HSE06": 1.93, "methods_agree_on_the_sign": "only one method"}, "the wurtzite phase's thickness coupling kt², in %": {"HSE06": 2.4, "methods_agree_on_the_sign": "only one method"}, "the wurtzite phase's C33, in GPa": {"HSE06": -100, "methods_agree_on_the_sign": "only one method"}}, "r²SCAN+rVV10_structure_of_the_wurtzite_phase": {"cell_A": [[9.575, 0.0, 0.0], [0.0, 11.056, 0.0], [0.0, 0.0, 10.313]], "fractional_positions": {"Ga": "0.9988 0.0026 0.0012; 0.1597 0.2529 0.0034; 0.0005 0.1664 0.2526; 0.1654 0.4176 0.2532; 0.0000 0.0016 0.5001; 0.1649 0.2536 0.5016; 0.0004 0.1672 0.7500; 0.1600 0.4142 0.7522; 0.0004 0.5042 0.0007; 0.0005 0.6683 0.2509; 0.1679 0.9182 0.2492; 0.0000 0.5022 0.5000; 0.1665 0.7532 0.5000; 0.0003 0.6682 0.7508; 0.1648 0.9186 0.7490; 0.3318 0.1673 0.2493; 0.4969 0.4131 0.2527; 0.4990 0.2489 0.5003; 0.3341 0.4946 0.0011; 0.5046 0.7456 0.9997; 0.4997 0.9191 0.2502; 0.5022 0.7486 0.4985; 0.5002 0.9139 0.7463; 0.8352 0.2507 0.0027; 0.6653 0.1662 0.2495; 0.6683 0.9988 0.5001; 0.8325 0.2498 0.4989; 0.6706 0.1649 0.7488; 0.8318 0.4167 0.7503; 0.6666 0.4972 0.9976; 0.8375 0.7508 0.0009; 0.8340 0.9173 0.2489; 0.6662 0.4988 0.5005; 0.8331 0.7504 0.4990; 0.6671 0.6646 0.7501; 0.8341 0.9157 0.7504", "Cr": "0.1786 0.7555 0.9991; 0.3375 0.0018 0.9929; 0.4980 0.2408 0.9956; 0.3350 0.0028 0.4997; 0.3358 0.1675 0.7583; 0.4930 0.4117 0.7504; 0.3359 0.6678 0.2455; 0.3351 0.5069 0.5054; 0.3318 0.6582 0.7501; 0.6619 0.0006 0.9951; 0.8292 0.4184 0.2467; 0.6653 0.6650 0.2466", "N": "0.0006 0.0011 0.1895; 0.1645 0.2516 0.1909; 0.9992 0.1678 0.4400; 0.1670 0.4199 0.4406; 0.9980 0.0012 0.6888; 0.1636 0.2515 0.6884; 0.9979 0.1683 0.9390; 0.1640 0.4179 0.9406; 0.9975 0.5014 0.1910; 0.1681 0.7498 0.1883; 0.0005 0.6686 0.4395; 0.1660 0.9195 0.4388; 0.9976 0.5013 0.6892; 0.1662 0.7524 0.6888; 0.0034 0.6694 0.9396; 0.1627 0.9218 0.9378; 0.3332 0.0009 0.1894; 0.4997 0.2487 0.1887; 0.3288 0.1712 0.4394; 0.4993 0.4146 0.4403; 0.3335 0.9999 0.6875; 0.5055 0.2463 0.6895; 0.3230 0.1696 0.9428; 0.5016 0.4120 0.9407; 0.3331 0.4981 0.1900; 0.5029 0.7517 0.1901; 0.3323 0.6711 0.4317; 0.5046 0.9134 0.4388; 0.3305 0.4970 0.6918; 0.5003 0.7471 0.6880; 0.3400 0.6605 0.9418; 0.5055 0.9106 0.9378; 0.6670 0.0000 0.1841; 0.8341 0.2491 0.1915; 0.6662 0.1651 0.4387; 0.8333 0.4168 0.4346; 0.6677 0.9983 0.6893; 0.8339 0.2506 0.6883; 0.6733 0.1638 0.9403; 0.8347 0.4166 0.9406; 0.6662 0.4982 0.1918; 0.8362 0.7516 0.1895; 0.6678 0.6642 0.4363; 0.8343 0.9171 0.4380; 0.6666 0.4989 0.6893; 0.8329 0.7501 0.6886; 0.6717 0.6641 0.9403; 0.8319 0.9177 0.9404"}}, "notes_on_the_results": {"doubts": ["The wurtzite phase's softest strain has a modulus of 1 GPa in HSE06, so the constants d that involve it are uncertain.", "In the wurtzite phase our DFT code warned of changed_orbitals."]}, "run_times": ["one phase's search with PET-MAD, and its r²SCAN+rVV10 relaxations in our DFT code, 2 runs (96 atoms): 1,245 to 1,496 s each on 8 vCPUs (AMD EPYC).", "r²SCAN+rVV10 relaxations and responses to fields and strains, for 1 phase, in our DFT code (96 atoms): 1,310 s on 16 vCPUs (Intel Xeon).", "the phases relaxed again in r²SCAN, in our DFT code, with steps from PET-MAD (96 atoms): 418 s on 8 vCPUs (Intel Xeon).", "r²SCAN relaxations and responses to fields and strains, for 1 phase, in our DFT code (96 atoms): 680 s on 16 vCPUs (AMD EPYC).", "the phases relaxed again in PBEsol, in our DFT code, with steps from PET-MAD (96 atoms): 1,572 s on 8 vCPUs (Intel Xeon).", "PBEsol relaxations and responses to fields and strains, for 1 phase, in our DFT code (96 atoms): 384 s on 16 vCPUs (Intel Xeon).", "the phases relaxed again in LDA, in our DFT code, with steps from PET-MAD (96 atoms): 1,191 s on 8 vCPUs (Intel Xeon).", "LDA relaxations and responses to fields and strains, for 1 phase, in our DFT code (96 atoms): 161 s on 16 vCPUs (AMD EPYC).", "HSE06 relaxations and responses to fields and strains, for 1 phase, in our DFT code (96 atoms): 1,598 s on one H100."]}